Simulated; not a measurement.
{"formula": "LaZr2Pd9", "space_group": "P4/mmm", "property": "orbital make-up of the electronic states", "method": {"name": "r²SCAN, with Löwdin's projections of the states", "program": "our DFT code", "known_error": "In our tests on 61 crystals, our DFT code and VASP agreed within 0.05 eV on a centre and 1 point on a share nine times in ten, but another choice of orbitals often changes a share by 10 to 60% of itself, and typically moves a centre by 0.1 eV, or by 0.3 for an early metal's d and 0.7 for a metal's p."}, "notes": ["Our DFT code projects the states on free atoms' orbitals, made orthogonal by Löwdin's method, and our own script averages over energy, so counts and shares are approximate.", "A shell's centre is the mean energy of the middle 80% of its filled states, over all its element's atoms, and its marks are the means around their 10% and 90% points. Its count includes its share of the bonds, so a formally empty shell has one too.", "Energies are from the Fermi level, and states are counted down to −12 eV, or −17 for La 5d and Zr 4d. A shell may have gaps between its marks, so its centre is a mean and needn't be a level. Weight in a distant band can pull a mark far out, and the centre too.", "Densities of states are of both spins, and are converged to about 5%, except beside narrow peaks and in dips. Those at the Fermi level are averaged over about 0.1 eV, so beside a steep edge they take in its tail.", "The d shell of La is wide enough to take in part of the neighbours' states, so its weight in the filled states and at the Fermi level can be too high.", "The f shell of La is empty in the free atom, so its count is mixed in from other states, and its weight in the filled states and at the Fermi level depends much on the projection."], "caution": "Some of these results are doubtful; see the notes after them.", "values": {"filled_shells": {"La 5d": {"electrons_per_atom": 2.2, "centre_eV": -3.27, "lower_mark_eV": -5.1, "upper_mark_eV": -0.8}, "La 4f": {"electrons_per_atom": 0.3, "centre_eV": -2.87, "lower_mark_eV": -4.5, "upper_mark_eV": -0.9}, "Zr 4d": {"electrons_per_atom": 2.7, "centre_eV": -3.43, "lower_mark_eV": -5.3, "upper_mark_eV": -0.9}, "Pd 4d": {"electrons_per_atom": 9.3, "centre_eV": -3.37, "lower_mark_eV": -5.0, "upper_mark_eV": -1.7}}, "states_at_the_fermi_level_per_eV_per_atom": 0.12, "mean_states_per_eV_per_atom_in_ranges_from_the_fermi_level": {"−1.5 to 0 eV": 0.56, "−0.3 to 0 eV": 0.15, "0 to 0.3 eV": 0.1, "0 to 1.5 eV": 0.61}, "shares_at_the_fermi_level_percent": {"Zr 4d": 29, "Pd 4d": 13, "La 5d": 9, "La 4f": 2, "the rest": 47}, "states_at_the_fermi_level_per_eV_per_atom_of_its_element": {"La 5d": 0.13, "La 4f": 0.024, "Zr 4d": 0.2, "Pd 4d": 0.021}}, "structure": {"cell": {"a": 4.064, "c": 12.205}, "sites": [["La", "1a", 0, 0, 0], ["Zr", "2g", 0, 0, 0.3371], ["Pd", "1c", 0.5, 0.5, 0], ["Pd", "2e", 0, 0.5, 0.5], ["Pd", "2h", 0.5, 0.5, 0.3404], ["Pd", "4i", 0, 0.5, 0.1808]], "relaxed_in": "r²SCAN", "starting_structure": "a calculated one from the Alexandria database"}, "ground_state": {"method": "r²SCAN", "program": "our DFT code", "energy_above_hull_meV_per_atom": 7, "magnetic_order": "none"}, "notes_on_the_results": {"notes": ["Within 1.5 eV of the Fermi level the density of states, per eV and atom and averaged over about 0.1 eV, is highest (1.70) at +1.15 eV. Within 1.5 eV of the Fermi level it is lowest (0.059) at +0.65 eV.", "The rest of the states lies in shells that aren't named, such as most elements' outer s, or in no orbital, as between the atoms. At the Fermi level it is so large that the named shells are a poor description. Most metals' empty p shells aren't projected on, so their neighbours' counts and shares take in part of that weight."]}, "run_times": {"this_property": ["Our DFT code, r²SCAN single point with density of states (12 atoms, 243 k-points, 1,536-point k-mesh for the density of states): 24 s on 16 vCPUs (AMD EPYC)."]}}